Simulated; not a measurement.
{"formula": "ZnGa2Te4", "space_group": "I-4", "property": "point defect", "of": {"defect": "interstitial H"}, "method": {"name": "r²SCAN+rVV10 supercell at one k-point, searched from several starting structures in PBEsol, corrected for its size, and set against HSE06's band edges", "program": "VASP 6.6.1, with our DFT code for the band edges and the permittivity, and pydefect 0.10.1 for the correction", "known_error": "Hydrogen's levels were 0.07 eV from measured ones on average in eight semiconductors; formation energies were 0.5 eV off for Schottky and Frenkel pairs, nearly all in halides, and a like calculation of neutral oxygen vacancies was 0.8 eV off."}, "notes": ["Charges from +1 to −1 were calculated, in a supercell of 56 atoms whose images lie 11.9 Å apart. There, at one mean-value k-point, away from Γ, VASP relaxed ten defect structures with PBEsol, and then, with r²SCAN+rVV10, the best at each charge that the defect held. A relaxation stops, often at its first step in the second functional, once it is predicted to gain under 4 meV more in the first or 8 meV in the second, and that gain is counted. One that runs out of steps may have up to 50 meV left. The size correction (after Kumagai and Oba) uses a static permittivity of 11.4 to 11.9 by axis.", "H₂ is taken as no richer than at 1000 K and 1 bar, and all else is at 0 K.", "Only its likeliest places were calculated, so a lower one may have been missed. Only the nearest neighbours are listed, so longer bonds may be left out.", "The remaining notes are on the crystal's structure and ground state.", "The gap in r²SCAN+rVV10 is typically 20 to 30% too narrow, by our tests.", "With spin–orbit coupling a gap in r²SCAN+rVV10 is usually too narrow, so it needn't be nearer the real one than the gap without."], "structure": {"cell": {"a": 5.971, "c": 11.811}, "sites": [["Zn", "2a", 0, 0, 0], ["Ga", "2b", 0, 0, 0.5], ["Ga", "2c", 0, 0.5, 0.25], ["Te", "8g", 0.2327, 0.2645, 0.6335]], "relaxed_in": "r²SCAN+rVV10", "starting_structure": "a calculated one from the Materials Project"}, "values": {"host_band_gap_eV": 1.8, "stable_charges": [1, -1], "transition_levels": [{"charges": "+1/-1", "above_valence_band_eV": 1.0, "below_conduction_band_eV": 0.8}], "formation_energy_with_fermi_level_at_valence_band_top_eV": {"+1": 0.95, "0": 2.44, "-1": 2.96}, "formation_energy_with_fermi_level_in_mid_gap_eV": 1.85, "growth_for_these_energies": {"favours_the_defect": "most", "chemical_potentials_from_elements_at_0_K_eV": {"H": -0.71}, "in_equilibrium_with": ["H₂ gas at 1000 K and 1 bar"]}, "capture_of_a_carrier": {"charge_before": 0, "captures": "electron", "zero_phonon_line_eV": 1.28, "relaxation_energy_eV": 1.17, "mean_phonon_energy_meV": null, "huang_rhys_factor": null, "classical_barrier_to_nonradiative_capture_eV": null, "emission_peak_if_radiative_eV": null, "emission_width_at_300_K_eV": null}}, "ground_state": {"method": "r²SCAN+rVV10", "program": "our DFT code", "energy_above_hull_meV_per_atom": 0, "magnetic_order": "none"}, "notes_on_the_results": {"notes": ["Aligned by the mean electrostatic potential, HSE06's valence-band top lies 0.21 eV below r²SCAN+rVV10's, and its conduction-band bottom 0.22 eV above r²SCAN+rVV10's, whose gap is 1.37 eV with the supercell's settings. These values leave out spin–orbit coupling, which narrows the ground state's gap by 0.27 eV. Unless it is said below, a deep level stays put while those edges move, so its depth changes by that edge's shift.", "The level (+1/−1) takes more than one electron at once (negative U), and there the charge 0 lies 0.48 eV higher.", "At a charge of +1, it has 1 Te at 1.70 Å. At a charge of −1, it has 1 Ga at 1.60 Å, and one Ga atom has moved 1.0 Å towards it.", "At a charge of 0 the defect can capture an electron from the conduction-band bottom, which frees 1.28 eV. The atoms then rearrange, by 11.2 amu^½ Å in mass-weighted distance, and give 1.17 eV to phonons, so the emission peaks at 0.11 eV. An atom moves by 1.5 Å or more, so that distance is too long if a like site lies nearer. By the forces that set off that motion, the phonons' mean energy is 21 meV, and so the Huang–Rhys factor is 55. That makes the band 0.37 eV wide at half its height in the cold, and 0.60 eV at 300 K. The two states' parabolas cross 0.00 eV up, which is the classical barrier to capture without light. Any error in HSE06's gap passes into these energies. This capture is at the level (0/−1), 0.52 eV above the valence-band top and 1.28 eV below the conduction-band bottom. That isn't among the levels above, since the state at a charge of 0 misses being stable by 0.48 eV where it comes nearest. In that state, with one unpaired electron and 39% of the atoms' spin on one Ga and one H, it has 2 Te at 1.86 to 2.05 Å. One pair of parabolas doesn't describe so long a move, so the phonons' energy, the Huang–Rhys factor and the barrier can't be trusted. By these energies so much of what the capture frees goes to phonons that it would hardly give light, so its peak and width are only for information. In our tests in GaN, this method's emission peaks were 0.15 to 0.9 eV too low."]}, "run_times": {"this_property": ["Our DFT code, r²SCAN single point, 2 runs (7 atoms): 6 s (4×4×4 k-mesh) and 13 s (200 k-points) on 4 vCPUs.", "Our DFT code, r²SCAN single point with band energies, 2 runs (7 atoms, 4×4×4 k-mesh): 8 s (bands at 27 k-points) and 18 s (bands at 62 k-points) on 4 vCPUs.", "Our DFT code, HSE06 single point with band energies (7 atoms, 75 k-points, bands at 4 k-points): 1.8 min on 16 vCPUs (AMD EPYC).", "Our DFT code, r²SCAN single point with band energies (7 atoms, 5×5×5 k-mesh, bands at 4 k-points): 9 s on 4 vCPUs (AMD EPYC).", "Our DFT code, r²SCAN DFPT Γ-point phonons, permittivity and Born charges with their ground state (7 atoms, 75 k-points, 7×7×7 k-mesh for the density and further k-points of its own for the field's response): 65 s on 16 vCPUs (AMD EPYC).", "pydefect, finite-size charge corrections, 15 runs: 2 to 3 s each on 4 vCPUs, summing to 35 s.", "Its runs, timed or not, include those on the perfect crystal, and any on an element, but not those behind its hull of competing phases."]}}